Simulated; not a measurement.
{"formula": "Ba2Pd6InSb", "space_group": "R-3m", "property": "plasma frequency and Fermi velocity", "method": {"name": "r²SCAN", "program": "The DFT code and BoltzTraP2 26.3.1", "known_error": "In our tests on 28 metals, its plasma frequencies missed the measured ones by 13% in the median and were mostly too high, most of all in the magnets Fe and FeSn, at 1.7 and 2.6 times the measured."}, "notes": ["BoltzTraP2 interpolated the bands from 1720 irreducible k-points. The sums over the Fermi surface are at 300 K, without spin–orbit coupling. The plasma frequency is Drude's, unscreened. All electrons are taken to have one mean free path λ, which isn't calculated. Correlations that make electrons heavier are left out."], "caution": "Some of these results are doubtful; see the notes after them.", "structure": {"cell": {"a": 6.934, "c": 17.783}, "sites": [["Ba", "6c", 0, 0, 0.2782], ["Pd", "18h", 0.1313, 0.8687, 0.1196], ["In", "3a", 0, 0, 0], ["Sb", "3b", 0, 0, 0.5]], "relaxed_in": "r²SCAN", "starting_structure": "a calculated one from the Alexandria database"}, "values": {"plasma_frequency_eV": 1.3, "rms_fermi_velocity_1e5_m_per_s": 2.71, "resistivity_times_mean_free_path_1e-16_ohm_m2": 107, "lowest_plasma_frequency_eV": 0.98, "highest_plasma_frequency_eV": 1.44, "resistivity_times_mean_free_path_along_best_axis_1e-16_ohm_m2": 95.2, "resistivity_times_mean_free_path_along_worst_axis_1e-16_ohm_m2": 143}, "ground_state": {"method": "r²SCAN", "program": "dft", "energy_above_hull_meV_per_atom": 80, "magnetic_order": "none"}, "notes_on_the_results": {"notes": ["The plasma frequency is 1.44 eV in the ab plane and 0.98 along c, with a root mean square of 1.30. On their own k-mesh, these sums have 0.22 states per eV and atom at the Fermi level.", "The resistivity times λ is 95.2 × 10⁻¹⁶ Ω m² in the ab plane and 143 along c, with a harmonic mean of 107.", "In this method it has few carriers, whose number rests on a slight overlap of the bands, so these figures are only rough.", "The remaining notes are on the crystal's structure and ground state.", "The crystal's relaxation began in space group C2/m with 10 atoms in the primitive cell, and ended within 0.03 Å of the higher symmetry of space group R-3m."]}, "run_times": {"this_property": ["r²SCAN single point with band energies, 8 runs (10 atoms, 192 k-points): from 18 s (bands at 320 k-points) to 1.8 min (bands at 860 k-points) on 16 vCPUs, summing to 5.5 min.", "BoltzTraP2, band interpolation and Boltzmann transport, 4 runs (10 atoms, 4 bands): from 3 s (88 irreducible k-points) to 15 s (1,720 irreducible k-points) on 4 vCPUs (AMD EPYC), summing to 27 s.", "Together these used 90 vCPU-minutes."]}}